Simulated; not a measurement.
{"formula": "CuAuSe3S", "space_group": "P2_1/m", "property": "elastic stiffness", "method": {"name": "r²SCAN, from the stresses under strains of about 1% with the atoms relaxed, at 0 K", "program": "dft", "known_error": "In our tests of r²SCAN on semiconductors and insulators without moments, the bulk modulus was typically 6% from the measured one (167 crystals), and the shear modulus 4%, mostly too high (57). The strained cells have tetrahedra with Blöchl's correction."}, "notes": ["The constants are the independent ones, in Voigt's notation, with x along a and y in the plane of a and b.", "The first three moduli are a polycrystal's, as Hill's means of Reuss's and Voigt's bounds, and they give the sound speeds and the Debye temperature. The hydrostatic bulk modulus is a single crystal's, in the limit of zero pressure. The minimum conductivity is Cahill's estimate of what vibrations alone would carry in the same solid fully disordered, at high temperature, and isn't the crystal's.", "An elastically stable crystal can still have unstable vibrations.", "The values leave out spin–orbit coupling.", "The remaining notes are on the crystal's structure and ground state.", "r²SCAN puts Cu's and Ag's filled d levels too high, so such a compound's gap is typically 0.6 to 1.1 eV too narrow, and can close."], "caution": "Some of these results are doubtful; see the notes after them.", "structure": {"cell": {"a": 4.403, "b": 7.392, "c": 8.01, "beta": 91.3}, "sites": [["Cu", "2e", 0.4848, 0.25, 0.3304], ["Au", "2a", 0, 0, 0], ["Se", "2e", 0.5626, 0.25, 0.6335], ["Se", "4f", 0.1092, 0.0027, 0.3067], ["S", "2e", 0.6851, 0.25, 0.07]], "relaxed_in": "r²SCAN", "starting_structure": "a calculated one, made by putting other elements into a structure from the Materials Project or the Crystallography Open Database and relaxing it with the learned potential PET-OMat"}, "values": {"bulk_modulus_GPa": 40.5, "shear_modulus_GPa": 24.7, "young_modulus_GPa": 61.6, "poisson_ratio": 0.25, "elastically_stable": true, "elastic_constants_GPa": {"C11": 33.7, "C12": 27.8, "C13": 29.6, "C22": 95.5, "C23": 23.9, "C33": 141, "C44": 28.0, "C55": 23.8, "C66": 27.7, "C15": 2.0, "C25": 0.3, "C35": 17.6, "C46": 5.3}, "density_g_per_cm3": 6.75, "hydrostatic_bulk_modulus_GPa": 32.9, "bulk_modulus_bounds_GPa": [32.9, 48.1], "shear_modulus_bounds_GPa": [20.9, 28.5], "universal_anisotropy_index": 2.3, "bulk_over_shear_modulus": 1.64, "young_moduli_along_x_y_z_GPa": [21.8, 72.5, 104], "linear_compressibilities_along_x_y_z_per_TPa": [26.6, 2.36, 1.54], "longitudinal_sound_speed_km_per_s": 3.3, "transverse_sound_speed_km_per_s": 1.91, "mean_sound_speed_km_per_s": 2.12, "debye_temperature_K": 227, "minimum_lattice_thermal_conductivity_W_per_m_K": 0.51}, "ground_state": {"method": "r²SCAN", "program": "dft", "energy_above_hull_meV_per_atom": 28, "magnetic_order": "none"}, "notes_on_the_results": {"notes": ["The crystal is so anisotropic that its polycrystal's moduli are only a rough guide."]}, "run_times": {"this_property": ["r²SCAN relaxation in a fixed cell for the elastic constants, 8 runs (12 atoms, 1,080 k-points): from 52 s (8 steps) to 2.1 min (7 steps) on 16 vCPUs (AMD EPYC), summing to 10 min."]}}